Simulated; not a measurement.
{"film": "amorphous In–Ga–Zn oxide (In:Ga:Zn = 1:3:6)", "defect": "one H in an oxygen vacancy", "method": "Plane-wave PAW DFT in VASP 6.6.1, with the potentials In_d, Ga_d_GW, Zn, O and H, at 450 eV, in a periodic amorphous cell of about 72 metal atoms, made self-consistent at the one k-point (¼, ¼, ¼). Each run begins with a rough one in PBEsol, which in a charged cell gives a BRMIX warning, as it starts from neutral atoms. Every run is a single point at a structure that r²SCAN relaxed in our DFT code, in a cell that a learned potential had quenched. A defect's structure is a minimum from a search about one site. It needn't be the lowest there, nor its charge the stable one. The cell has one defect for about 100 O, and a uniform background cancels any charge. Its O are matched to the perfect film's by the least movement, which also names any vacant site, and a distance from the defect is from the nearest of that site and its H. r²SCAN and LAK are meta-GGAs, and HSE06 is a screened hybrid. A quadrupole coupling, as NMR sees it, is C_Q = eQV_zz/h, where V_zz is the largest principal value in size of the electric field gradient at the nucleus, with the atoms at rest and no spin. η is that tensor's asymmetry, from 0 to 1, and near 1 the sign of C_Q means little. Q is 2.85783 for ²H, −25.58 for ¹⁷O, 772 for ¹¹⁵In, 107 for ⁷¹Ga and 122 for ⁶⁷Zn, in mb (Pyykkö, Mol. Phys. 116, 1328, 2018), the last good to 8%. The cores are frozen, so their polarisation is left out. The atoms described are any H, any hydroxyl's O, the nearest metal to any H on metal and, where electrons are trapped, the nearby metal or pair of metals whose spheres gain most s electrons in r²SCAN. Beside an H, those must also match the metals that hold the electrons in our DFT code. If that leaves no O or no metal, the most changed one is added, which is that within 4 Å whose 1s level the defect moves most, up or down. In, Ga and Zn count as bonded to O within 2.65, 2.35 and 2.5 Å, and to H within 2.45, 2.2 and 2.25, and H to O within 1.3.", "film's_making": "The film is modelled by 8 cubic, periodic and stoichiometric cells of 154 atoms, with no surface and no hydrogen of their own. A learned potential cooled each from a melt, at 10 K/ps from 1,900 to 700 K, at no pressure. r²SCAN relaxed the cells to zero pressure, though a cube keeps a shear stress of about 1 GPa, and aged them: it put a vacancy (neutral, and +2) or a proton at each O, or a hydride beside each metal atom, relaxed, undid that and relaxed again, and kept any form that was over 0.04 eV lower with no O–O or metal–metal bond. A wider search can still find lower ones. A sputtered or ALD film isn't made so, and its structure may differ.", "known_errors": "Against PySCF's r²SCAN with all electrons in 11 small molecules, the gradients at In, Ga and Zn were on average 10 to 12% too small with the usual potentials, and 2 to 4% with semicore ones, which free the next s and p shells. With either they were about 4% too small at O, and 3% too large at H. In four cells of amorphous InGaZnO₄, semicore potentials raised In's by 10%, Ga's by 9% and Zn's by 4%. No value here is corrected for that. In five defects' cells with the usual potentials, a cutoff of 600 eV or four k-points moved an element's in r²SCAN by under 1% on average. No larger cell was tried, and no second code has repeated a film.", "lab_check": "Against seven measured couplings of Zn, Ga and O in crystalline oxides and hydroxides, r²SCAN's median miss was 20%, which misses our bar of 15%, LAK's 20% and HSE06's 18%. r²SCAN's were 20 to 26% too small at three Ga, 43% at the one Zn, and up to 17% too large at three O. With semicore potentials, which we tried afterwards, its median miss was 18%. We found none at In or H, or in a film.", "series": "Quadrupole couplings: single H atoms in oxygen vacancies in amorphous In–Ga–Zn oxide (In:Ga:Zn = 1:3:6)", "cell": {"name": "cell 4, site 70", "atoms_with_no_defect": "In7 Ga21 Zn42 O84", "side_Å": 12.47, "film's_density_g/cm³": 5.44}, "charge": "+1", "hydrogen_is": "H on metal", "metals_about_the_vacant_site_in_the_perfect_film": "Ga2Zn2", "atoms_within_4_Å_of_the_defect_or_described_below,_by_their_numbers_in_this_cell,_xyz_in_Å": "the vacant site: 0.06 -0.34 -0.24; H 153: 0.00 0.00 0.00; Ga 22: 0.37 -0.36 1.50; Zn 61: -0.85 1.81 -0.46; Ga 15: 1.69 -0.21 -1.80; O 139: 0.88 -1.94 -1.89; O 152: 0.51 1.21 -2.14; Zn 68: -0.91 -2.42 -1.26; O 148: -2.13 1.28 0.90; O 150: 2.70 0.32 -0.34; O 110: 1.80 -1.57 1.55; O 141: -0.99 -1.23 2.35; O 78: -2.24 -2.03 -0.04; O 108: 0.89 1.17 2.46; O 87: 0.79 2.88 0.01; Zn 51: -2.66 -0.68 1.35; Ga 9: 3.34 -1.12 0.68; O 140: -1.84 -1.44 -2.98; Ga 10: 1.12 2.92 1.82; Zn 53: 1.74 2.85 -1.74; Zn 35: -0.20 -1.82 -3.84", "about_this_form": ["The perfect film here is a lower form of the cell, to which the search for this defect led."], "nuclei": [{"nucleus": "²H of atom 153", "is": "an H on metal", "neighbours_(and_how_many_O_each_metal_has)": "Ga at 1.59 Å (3 O), Zn at 2.05 Å (4 O); nearest O at 2.51 and 2.65 Å", "C_Q_MHz": {"r²SCAN": 0.069, "LAK": 0.072, "HSE06": 0.07}, "η": {"r²SCAN": 0.22, "LAK": 0.22, "HSE06": 0.23}}, {"nucleus": "¹⁷O of atom 110", "is": "the most changed O within 4 Å", "neighbours_(and_how_many_O_each_metal_has)": "Ga at 1.82 Å (4 O), Ga at 1.88 Å (3 O), Zn at 1.94 Å (4 O)", "from_the_defect_Å": 2.79, "in_the_perfect_film": "Ga at 1.89 Å (4 O), Ga at 1.93 Å (4 O), Zn at 2.07 Å (4 O), Zn at 2.11 Å (4 O)", "moved_from_there_Å": 0.34, "in_the_perfect_film_in_r²SCAN": {"C_Q_MHz": -2.87, "η": 0.87}, "C_Q_MHz": {"r²SCAN": 5.22, "LAK": 4.77, "HSE06": 5.45}, "η": {"r²SCAN": 0.62, "LAK": 0.65, "HSE06": 0.61}}, {"nucleus": "⁷¹Ga of atom 22", "is": "the nearest metal to an H on metal", "neighbours": "O at 1.83, 1.88 and 1.88 Å; H at 1.59 Å; nearest metal Zn at 3.05 Å", "from_the_defect_Å": 1.59, "in_the_perfect_film": "O at 1.82, 1.83, 1.87 and 1.93 Å; nearest metal Zn at 3.07 Å", "moved_from_there_Å": 0.11, "in_the_perfect_film_in_r²SCAN": {"C_Q_MHz": 17.5, "η": 0.33}, "C_Q_MHz": {"r²SCAN": -11.8, "LAK": -12.0, "HSE06": -12.3}, "η": {"r²SCAN": 0.69, "LAK": 0.69, "HSE06": 0.7}}], "other_atoms_within_4_Å": {"columns": "the atom (and its neighbours), its distance from the defect in Å, C_Q in MHz in the perfect film in r²SCAN, the same here in r²SCAN, LAK and HSE06, and η here in r²SCAN", "rows": ["Zn 61 (4 O and 1 H, was 5 O) 2.05 23.1 -22.5 -22.9 -23.4 0.54", "Ga 15 (4 O, was 5 O) 2.26 -16.7 10.6 10.6 11.0 0.25", "O 139 (InGaZn2) 2.45 -2.96 3.71 3.46 3.88 0.52", "O 152 (Ga2Zn2) 2.49 -1.57 -2.66 -2.57 -2.76 0.64", "Zn 68 (4 O, was 5 O) 2.51 -30.6 30.1 30.5 30.8 0.83", "O 148 (Zn4) 2.65 -1.73 -2.46 -2.39 -2.47 0.64", "O 150 (Ga2Zn) 2.73 4.39 4.74 4.50 4.84 0.34", "O 141 (GaZn2) 2.83 4.44 4.89 4.65 5.04 0.31", "O 78 (Zn4) 2.86 2.56 2.79 2.65 2.85 0.12", "O 108 (Ga3) 2.87 6.04 5.78 5.39 5.99 0.17", "O 87 (GaZn3) 2.99 -2.61 -2.44 -2.24 -2.57 0.82", "Zn 51 (5 O) 3.06 24.4 21.7 22.3 22.1 0.38", "Ga 9 (4 O) 3.49 -10.9 -16.4 -16.4 -17.2 0.54", "O 140 (Zn4) 3.51 -2.00 -1.99 -1.90 -2.06 0.29", "Ga 10 (4 O) 3.62 15.6 -15.5 -15.5 -16.3 0.76", "Zn 53 (4 O) 3.77 22.1 22.5 22.9 22.9 0.89", "Zn 35 (4 O) 3.90 -28.1 -33.5 -33.7 -35.5 0.84"]}, "run_times": ["r²SCAN ground state, with core levels and field gradients, in VASP, 2 runs (154 atoms): 354 to 512 s each on 16 vCPUs (AMD EPYC, Intel Xeon).", "LAK ground state, with core levels and field gradients, in VASP (154 atoms): 685 s on 16 vCPUs (AMD EPYC).", "HSE06 ground state, with core levels and field gradients, in VASP (154 atoms): 1,943 s on 16 vCPUs (AMD EPYC)."]}